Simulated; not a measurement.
{"formula": "Cr2Co3Ir3", "space_group": "Amm2", "property": "orbital make-up of the electronic states", "method": {"name": "r²SCAN, with Löwdin's projections of the states", "program": "our DFT code", "known_error": "In our tests on 61 crystals, our DFT code and VASP agreed within 0.05 eV on a centre and 1 point on a share nine times in ten, but another choice of orbitals often changes a share by 10 to 60% of itself, and typically moves a centre by 0.1 eV, or by 0.3 for an early metal's d and 0.7 for a metal's p."}, "notes": ["Our DFT code projects the states on free atoms' orbitals, made orthogonal by Löwdin's method, and our own script averages over energy, so counts and shares are approximate.", "A shell's centre is the mean energy of the middle 80% of its filled states, over all its element's atoms, and its marks are the means around their 10% and 90% points. Its count includes its share of the bonds, so a formally empty shell has one too.", "Energies are from the Fermi level, and states are counted down to −12 eV, or −17 for Cr 3d. A shell may have gaps between its marks, so its centre is a mean and needn't be a level. Weight in a distant band can pull a mark far out, and the centre too.", "Densities of states are of both spins, and are converged to about 5%, except beside narrow peaks and in dips. Those at the Fermi level are averaged over about 0.1 eV, so beside a steep edge they take in its tail.", "The rest of the states lies in shells that aren't named, such as most elements' outer s, or in no orbital, as between the atoms. Most metals' empty p shells aren't projected on, so their neighbours' counts and shares take in part of that weight.", "These states are calculated without spin–orbit coupling, which would split Ir 5d.", "The remaining notes are on the crystal's structure and ground state.", "r²SCAN puts the magnetic metals Cr, Fe and Co too low in energy beside many of their compounds, so one that has been made can seem unstable, most of all where that element is among its competing phases.", "r²SCAN can give a metal moments that are too large, or that the real one lacks, and can choose the wrong order."], "structure": {"cell": {"a": 4.248, "b": 5.342, "c": 9.008}, "sites": [["Cr", "2a", 0, 0, 0], ["Cr", "2b", 0.5, 0, 0.3262], ["Co", "2a", 0, 0, 0.4981], ["Co", "4e", 0.5, 0.2358, 0.5783], ["Ir", "2b", 0.5, 0, 0.8352], ["Ir", "4d", 0, 0.2502, 0.2439]], "relaxed_in": "r²SCAN", "starting_structure": "a calculated one from the Open Quantum Materials Database"}, "values": {"filled_shells": {"Cr 3d": {"electrons_per_atom": 5.0, "centre_eV": -2.57, "lower_mark_eV": -5.4, "upper_mark_eV": -0.7}, "Co 3d": {"electrons_per_atom": 7.7, "centre_eV": -2.81, "lower_mark_eV": -4.9, "upper_mark_eV": -0.9}, "Ir 5d": {"electrons_per_atom": 7.9, "centre_eV": -3.89, "lower_mark_eV": -6.3, "upper_mark_eV": -1.2}}, "states_at_the_fermi_level_per_eV_per_atom": 0.83, "mean_states_per_eV_per_atom_in_ranges_from_the_fermi_level": {"−1.5 to 0 eV": 1.03, "−0.3 to 0 eV": 0.67, "0 to 0.3 eV": 0.75, "0 to 1.5 eV": 1.09}, "shares_at_the_fermi_level_percent": {"Co 3d": 37, "Ir 5d": 26, "Cr 3d": 25, "the rest": 11}, "states_at_the_fermi_level_per_eV_per_atom_of_its_element": {"Cr 3d": 0.84, "Co 3d": 0.83, "Ir 5d": 0.58}}, "ground_state": {"method": "r²SCAN", "program": "our DFT code", "energy_above_hull_meV_per_atom": 89, "magnetic_order": "ferrimagnetic"}, "notes_on_the_results": {"notes": ["Within 1.5 eV of the Fermi level the density of states, per eV and atom and averaged over about 0.1 eV, is highest (1.49) at +0.90 eV. It stays above half of that from +0.28 to +1.48 eV. Within 1.5 eV of the Fermi level it is lowest (0.58) at −0.25 eV."]}, "run_times": {"this_property": ["Our DFT code, r²SCAN single point with density of states (8 atoms, 576 k-points, 3,136-point k-mesh for the density of states, spin-polarised): 4.9 min on 16 vCPUs (Intel Xeon)."]}}